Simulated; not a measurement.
{"formula": "AgGaSe2", "space_group": "I-42d", "property": "relaxed structure and ground state", "method": {"name": "OFR2", "program": "VASP 6.6.1", "in_general": "The crystal is relaxed with density functional theory in VASP, a plane-wave PAW code, using OFR2, a meta-GGA functional that takes the density's Laplacian in place of the orbitals' kinetic energy, with spin. DFT starts from a learned potential's guess (PET-MAD or PET-OMat) where that lies near the starting structure, and from the starting structure too where the guess goes far. A few collinear magnetic orders are tried wherever a moment survives, and the relaxation keeps the starting symmetry unless such an order lowers it. All this is at 0 K, for perfectly ordered crystals, without zero-point energy, spin–orbit coupling, a Hubbard U or long-range dispersion forces. VASP gives the energies, forces and stresses, and our own optimiser moves the atoms and the cell, with the stress corrected for the finite cutoff. In our tests 14 of 17 magnets with up to four atoms gave a result, for 4 to 38 core-hours each, and most larger ones hadn't after three hours on 16 CPUs. Its stress missed its energy's slope by enough to move the volumes of elemental H, Mn and Fe by 4 to 5%, and its forces on Zr were noisy by up to 0.08 eV/Å. Two elements that it doesn't take here converged in it to energies that seem too low by over 0.1 eV per atom, and a compound could do the same.", "caveats": ["In our tests this functional took one or more elements, which it isn't run on, to energies that seem too low by over 0.1 eV per atom. A compound could do the same."]}, "values": {"volume_Å3_per_atom": 24.29, "density_g_per_cm3": 5.73, "formation_energy_eV_per_atom": -0.463, "band_gap_eV": 0.49, "least_direct_gap_eV": 0.49, "magnetic_order": "none"}, "structure": {"cell": {"a": 5.932, "c": 11.044}, "sites": [["Ag", "4a", 0, 0, 0], ["Ga", "4b", 0, 0, 0.5], ["Se", "8d", 0.2779, 0.25, 0.125]], "relaxed_in": "OFR2", "starting_structure": "a measured one from the Crystallography Open Database", "before_relaxation": {"space_group": "I-42d", "cell": {"a": 5.973, "c": 10.88}, "sites": [["Ag", "4a", 0, 0, 0], ["Ga", "4b", 0, 0, 0.5], ["Se", "8d", 0.27, 0.25, 0.125]]}}, "measured": ["Measured at an unlisted temperature: a = 5.973 Å and c = 10.880 Å (Hahn et al., Zeitschrift für anorganische und allgemeine Chemie, 1953; COD 1509351). The relaxed volume is 0.1% larger. In the measured cell, the relaxed fractional coordinates put every atom within 0.05 Å of its measured place."], "notes_on_the_results": {"notes": ["Relaxed AgGaSe₂: space group I-42d, 8 atoms in the primitive cell, 24.29 Å³ per atom, 5.73 g/cm³", "Neighbours: Ag has 4 Se at 2.61 Å [AgSe₄ tetrahedron, angles 106 to 116°]. Ga has 4 Se at 2.42 Å [GaSe₄ tetrahedron]. Se has 2 Ga at 2.42 Å and 2 Ag at 2.61 Å.", "Formation energy: −0.463 eV per atom, from fcc Ag (space group Fm-3m), α-Ga (space group Cmce) and trigonal Se (space group P3_121).", "Magnetism: no moments survive from a start with parallel spins.", "Band gap (OFR2): 0.49 eV, direct, at Γ."]}, "run_times": {"this_calculation": ["VASP, OFR2 single point, 3 runs (8 atoms): from 2.0 min (3×3×3 k-mesh, spin-polarised, light settings) to 3.3 min (128 k-points) on 4 vCPUs, summing to 8.2 min.", "The learned potential PET-OMat, finite-difference Hessian to precondition DFT's relaxation (8 atoms): 11 s on 4 vCPUs (AMD EPYC).", "VASP, OFR2 relaxation (8 atoms, 75 k-points, 3 steps): 1.9 min on 16 vCPUs (Intel Xeon).", "VASP, OFR2 single point with band energies (8 atoms, 5×5×5 k-mesh, bands at 73 k-points): 1.7 min on 16 vCPUs (AMD EPYC).", "Together these used 92 vCPU-minutes."]}}